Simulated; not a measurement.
{"what": "the Zn 2p, Ga 2p, In 3d and O 1s XPS lines at a defect", "defect": "a vacancy of O", "place": "6.8 Å into the amorphous In₃GaZn₂O₈ from interface 1, amorphous In₃GaZn₂O₈ under amorphous Al₂O₃", "stack": "amorphous Al₂O₃ on amorphous In₃GaZn₂O₈", "series": ["XPS lines: the O vacancy in a stack of amorphous Al₂O₃ on amorphous In₃GaZn₂O₈, by its depth at interface 1, amorphous In₃GaZn₂O₈ under amorphous Al₂O₃"], "model": "The clean cell has 270 atoms and is 11.0 × 11.0 Å in the plane. It repeats 15 Å of amorphous In₃GaZn₂O₈ and 12 Å of amorphous Al₂O₃, with no vacuum. The periodic stack has 15 Å of amorphous In₃GaZn₂O₈ and 12 Å of amorphous Al₂O₃, with two abrupt interfaces and no hydrogen. Both glasses were melted and quenched together, with walls to keep their cations from mixing, on the learned potential NEP89, and then annealed on the learned potential PET-MAD, while a restraint kept the layers from polarising along the normal. This one was chosen from 8 that r²SCAN relaxed, by their energies, gaps, built-in fields and odd coordinations. It was quenched as InGaZnO₄, and In then replaced half of the Ga, evenly in depth and on the sites with more neighbours. r²SCAN aged it by keeping whichever of 882 local disturbances lowered it, and relaxed its atoms and its period at a fixed area. The glass rearranged on that replacement, with atoms moving by up to 2.1 Å, so a site may have other neighbours than in the InGaZnO₄ stack. It is one model of many possible local structures.", "method": "XPS binding energies by ΔSCF in VASP 6.6.1, with plane waves to 420 eV and PAW potentials, in the screened hybrid HSE06, the meta-GGA r²SCAN and the GGA PBEsol, each self-consistent. A binding energy is the total energy with one core electron taken from one atom, less the ground state's, with the atoms held. The valence electrons relax about the hole. The hole is spherical and has no spin, and the other core electrons are frozen, so there are no multiplets, spin–orbit splittings, satellites or widths. The structures were relaxed beforehand in our DFT code's HSE06. The runs have the one k-point (¼, ¼, ¼). The electron leaves the cell, and the hole's periodic images are removed by this study's own solution of Komsa and Pasquarello's model, with the layers' calculated optical permittivities. That leaves a lone hole at its nearest interface, with the thick layer on each side going on for ever, and with any layer of under 8.5 Å between them as it is. No layer has free carriers. The defect has the lowest form that a search found near its site, from starts that were built by rule or proposed by learned potentials. It's named as it was built, and its bonds show what it became. Only a few of the added and near atoms have a hole. Most near ones were picked for a bond to an added atom or for the largest change of their potential in our DFT code, so they aren't typical. Each charge has the spin that a search for lower electronic states found in our DFT code, and keeps it with the hole. Of the charges that stayed at the defect, those given are up to three that HSE06 has lowest as the Fermi level crosses the upper half of the gap of amorphous In₃GaZn₂O₈, with the one at its top, and the neutral one of a bare O vacancy. None under −4 was tried, and those over +4 only for some impurities and added protons. The defect's own images are removed by that model too, with static permittivities, and its cell is lined up with the clean stack at the far atoms. The PAW files are Al_GW, Ga_d, In_d, O and Zn. VASP's warning from BRMIX comes once, as a charged cell's run starts from neutral atoms' densities, and is harmless there. Where mixing didn't settle, a run went on by direct minimisation, and any error from FEXCP is that first try's.", "known_errors": "Against measurements, this study's HSE06 values (r²SCAN's at metals) were off on average by 0.32 eV (28.4%) in 55 shifts of atoms at interfaces or defects (with the right sign in 50 of the 51 of 0.3 eV or more), 0.33 eV (12.1%) in 16 shifts between layers (with the right sign in 16 of the 16 of 0.3 eV or more) and 0.42 eV (42% of a typical shift of 1 eV) in 38 lines counted from another element's or from a metal's Fermi level. Our marks are 25% with nine right signs in ten for each of the first two groups, and 0.5 eV for the third. By those, the first misses. Without GeO₂'s values, whose miss led us to change Ge's PAW file, the first group was 0.29 eV (26.6%) off, and the first misses. 49 more measured values have no calculated one. A measured peak's assignment to a bonding is itself often inferred, and some were measured on another shell, as Ga's and Ge's 3d. Of the shifts in the first two groups, Ga's 6 were 0.39 eV (55%) off, too small; In's 2 were 0.20 eV (41%) off, too small; O's 12 were 0.50 eV (32.1%) off. As a test of the frozen core, HSE06's shifts between gas molecules were set against all-electron ΔSCF in PySCF: Zn 2p was, on average over 2 shifts, 0.07 eV (5%) too small; Ga 2p was, on average over 2 shifts, 0.08 eV (5%) too large; In 3d was, in one shift, within 0.01 eV (1%); O 1s was, on average over 15 shifts, 0.02 eV (1%) off. In r²SCAN, a cell of twice the area moved six shifts in three clean stacks by up to 0.04 eV (4% of a shift of 1 eV), and a 4 × 4 mesh of k-points by up to 0.01. A shift between two layers includes this model's interface dipole. Its error can only be judged from the band offsets, which have the functional's own error too. Over this study's defects the size checks average 0.02, 0.03 and 0.07 eV at charges 0, ±1 and ±2 (about 9, 3 and 6% of the initial-state changes), though far-reaching forms have none. At ±3 and ±4, where few have one, the correction for the defect's images averages 0.4 eV (25%). No higher charge has one, so those are the least sure. ", "notes": ["With the defect in charge +2, 27 bonds beyond the defect's own atoms have formed or broken, so the changes include a rearrangement of the stack; the far atoms' levels scatter by up to 0.16 eV about the model of its charge (16% of a shift of 1 eV), so the correction and line-up that all its values share are less sure.", "With the defect in charge 0, O81 lies 1.4 Å from its own site in the clean stack; 14 bonds beyond the defect's own atoms have formed or broken, so the changes include a rearrangement of the stack.", "No value is given where the hole pulls an empty level under the filled ones, and draws electrons into it, which sudden photoemission need not do. That is so in r²SCAN and PBEsol for Zn54 in charge +2."], "conventions": "A shift is positive where the binding energy is higher, and counts from a layer's mean line in the clean stack: Zn 2p, Ga 2p, In 3d and O 1s from that of the amorphous In₃GaZn₂O₈ and O 1s from that of the amorphous Al₂O₃. A mean line is that of the layer's regular inner atoms, with their mean initial state and the mean screening of up to three of them. A shift's initial-state part is that of the core's Kohn–Sham level in the ground state, and its final-state part is the rest, which comes from how the hole is screened. Where both layers have an element, each atom's shift counts from the layer in which it lies. No shift between the two layers is given, since this model's interface dipole is probably far from a real stack's. Each binding energy is calculated as a difference from the same line in a gas, and put on an absolute scale by the measured Zn 2p₃/₂ at 1029.1 eV in Zn (as given in J. Chem. Phys., 68, 696, 1978) and O 1s at 539.9 eV in H₂O (as given in Huang, J. Chem. Theory Comput., 20, 7990, 2024). A shift uses no measured value. The valence edge of amorphous In₃GaZn₂O₈ is its bulk's, at the layer's middle in the clean stack, in each functional's own bands, and a crystal's includes spin–orbit coupling. Its distance from this cell's last filled level is our DFT code's, with r²SCAN's for PBEsol. A measurement from the Fermi level is higher by that level's height over the edge. An IAO charge is an atom's charge in our DFT code's intrinsic atomic orbitals, in HSE06, without the hole. Atoms keep their numbers in the clean stack. A depth counts from the plane that divides two layers, which an interface's own atoms can lie on either side of. Interface 1 is amorphous In₃GaZn₂O₈ under amorphous Al₂O₃. Interface 2 is amorphous In₃GaZn₂O₈ over amorphous Al₂O₃. Added atoms follow the last. A change is an atom's binding energy with the defect, less its own in the clean stack. Places in Å count from the defect's centre, with z across the layers.", "mean_lines_of_the_clean_stack": [{"line": "In 3d", "layer": "amorphous In₃GaZn₂O₈", "inner_atoms": 18, "of_which_a_hole_counts_in_the_mean": 3, "shift_eV": "the zero", "In 3d binding energy from the valence edge of amorphous In₃GaZn₂O₈, less that of gaseous InCl₃ from the vacuum, eV": {"HSE06": -11.09, "r²SCAN": -10.31, "PBEsol": -10.1}, "standard_deviation_of_their_initial_state_shifts_in_PBEsol_eV": 0.25, "slope_of_the_layer's_initial_state_shifts_along_z_in_PBEsol_eV_per_nm": 0.07, "part of the line that is screening by the other layers, in the continuum model, eV": 0.03}, {"line": "Ga 2p", "layer": "amorphous In₃GaZn₂O₈", "inner_atoms": 6, "of_which_a_hole_counts_in_the_mean": 3, "shift_eV": "the zero", "Ga 2p binding energy from the valence edge of amorphous In₃GaZn₂O₈, less that of gaseous GaCl₃ from the vacuum, eV": {"HSE06": -10.93, "r²SCAN": -10.17, "PBEsol": -9.94}, "standard_deviation_of_their_initial_state_shifts_in_PBEsol_eV": 0.24, "slope_of_the_layer's_initial_state_shifts_along_z_in_PBEsol_eV_per_nm": 0.07, "part of the line that is screening by the other layers, in the continuum model, eV": 0.04}, {"line": "Zn 2p", "layer": "amorphous In₃GaZn₂O₈", "inner_atoms": 12, "of_which_a_hole_counts_in_the_mean": 3, "shift_eV": "the zero", "Zn 2p₃/₂ binding energy from the valence edge of amorphous In₃GaZn₂O₈, eV": {"HSE06": 1019.12, "r²SCAN": 1019.8, "PBEsol": 1019.92}, "standard_deviation_of_their_initial_state_shifts_in_PBEsol_eV": 0.19, "slope_of_the_layer's_initial_state_shifts_along_z_in_PBEsol_eV_per_nm": 0.07, "part of the line that is screening by the other layers, in the continuum model, eV": 0.03}, {"line": "O 1s", "layer": "amorphous In₃GaZn₂O₈", "inner_atoms": 47, "of_which_a_hole_counts_in_the_mean": 3, "shift_eV": "the zero", "O 1s binding energy from the valence edge of amorphous In₃GaZn₂O₈, eV": {"HSE06": 527.79, "r²SCAN": 528.61, "PBEsol": 528.94}, "standard_deviation_of_their_initial_state_shifts_in_PBEsol_eV": 0.36, "slope_of_the_layer's_initial_state_shifts_along_z_in_PBEsol_eV_per_nm": 0.07, "part of the line that is screening by the other layers, in the continuum model, eV": 0.03}, {"line": "O 1s", "layer": "amorphous Al₂O₃", "inner_atoms": 37, "of_which_a_hole_counts_in_the_mean": 3, "shift_eV": "the zero", "standard_deviation_of_their_initial_state_shifts_in_PBEsol_eV": 0.4, "slope_of_the_layer's_initial_state_shifts_along_z_in_PBEsol_eV_per_nm": 0.36, "part of the line that is screening by the other layers, in the continuum model, eV": -0.06}], "the_same_atoms_in_the_clean_stack": [{"atom": "Zn54", "place": "7.1 Å into the amorphous In₃GaZn₂O₈ from interface 2", "bonds_angstrom": {"O127": 1.904, "O265": 1.996, "O248": 2.008, "O237": 2.112}, "iao_charge": 1.5, "Zn 2p shift, eV": {"HSE06": 0.33, "r²SCAN": 0.33, "PBEsol": 0.29}, "parts_of_PBEsol's_shift_eV": {"initial_state": 0.23, "final_state": 0.06}}, {"atom": "Ga1", "place": "6.4 Å into the amorphous In₃GaZn₂O₈ from interface 1", "bonds_angstrom": {"O68": 1.815, "O81": 1.852, "O72": 1.867, "O248": 1.942}, "iao_charge": 0.99, "Ga 2p shift, eV": {"HSE06": 0.15, "r²SCAN": 0.15, "PBEsol": 0.13}, "parts_of_PBEsol's_shift_eV": {"initial_state": 0.16, "final_state": -0.03}}, {"atom": "In24", "place": "7.1 Å into the amorphous In₃GaZn₂O₈ from interface 2", "bonds_angstrom": {"O195": 2.022, "O263": 2.13, "O91": 2.159, "O132": 2.162, "O248": 2.288}, "iao_charge": 1.16, "In 3d shift, eV": {"HSE06": 0.12, "r²SCAN": 0.11, "PBEsol": 0.1}, "parts_of_PBEsol's_shift_eV": {"initial_state": 0.11, "final_state": -0.01}}, {"atom": "O242", "place": "7.1 Å into the amorphous In₃GaZn₂O₈ from interface 1", "bonds_angstrom": {"Zn57": 1.893, "In37": 2.019, "In30": 2.034}, "bond_angles_degrees": [102, 103, 154], "iao_charge": -1.01, "O 1s shift, eV": {"HSE06": -1.09, "r²SCAN": -1.04, "PBEsol": -0.97}, "parts_of_PBEsol's_shift_eV": {"initial_state": -1.11, "final_state": 0.14}}, {"atom": "O81", "place": "4.8 Å into the amorphous In₃GaZn₂O₈ from interface 1", "bonds_angstrom": {"Ga1": 1.852, "Zn53": 2.002, "Zn41": 2.168, "In10": 2.182}, "iao_charge": -1.0, "O 1s shift, eV": {"HSE06": 0.51, "r²SCAN": 0.51, "PBEsol": 0.47}, "parts_of_PBEsol's_shift_eV": {"initial_state": 0.34, "final_state": 0.13}}], "with_the_defect": [{"charge": "+2", "net_spin_moment_mu_B": 0, "Fermi levels at which our DFT code's HSE06 has it lowest of the charges that stayed at the defect, in eV over the valence edge of amorphous In₃GaZn₂O₈ where that layer comes nearest, in a gap of 2.26 eV": [0.0, 2.26], "place": "6.8 Å into the amorphous In₃GaZn₂O₈ from interface 1", "new_bonds_angstrom": {"Ga1–O218": 1.85, "Ga1–O242": 2.14, "In6–O132": 2.38, "Ga11–O264": 2.07, "Ga15–O203": 2.15, "Ga16–O198": 2.21, "In23–O238": 2.26, "In24–O110": 2.46, "In24–O231": 2.36, "In26–O214": 2.3, "In30–O127": 2.22, "In37–O64": 2.15, "In39–O117": 2.15, "Zn41–O74": 2.09, "Zn44–O104": 2.01, "Zn53–O74": 2.09, "Zn57–O100": 2.27, "Zn60–O68": 2.14, "O105–Al153": 1.94}, "broken_bonds_angstrom": {"In3–O74": 2.55, "In4–O127": 2.71, "In10–O74": 2.65, "In25–O117": 3.29, "In26–O198": 3.38, "In30–O218": 3.48, "In40–O105": 3.27, "Zn41–O132": 3.27, "Zn44–O74": 2.87, "Zn44–O264": 2.95, "Zn53–O81": 3.11, "Zn60–O64": 3.48, "O97–Al187": 2.54, "Al165–O222": 2.77}, "atoms_with_a_hole": [{"atom": "Zn54", "which": "2.2 Å from the defect's centre", "place": "7.0 Å into the amorphous In₃GaZn₂O₈ from interface 2", "bonds_angstrom": {"O265": 1.845, "O127": 1.869, "O237": 2.017}, "bond_angles_degrees": [90, 95, 137], "iao_charge": 1.49, "Zn 2p shift, eV": {"HSE06": 1.56}, "change_eV": {"HSE06": 1.23}}, {"atom": "Ga1", "which": "3.0 Å from the defect's centre", "place": "6.2 Å into the amorphous In₃GaZn₂O₈ from interface 1", "bonds_angstrom": {"O218": 1.853, "O81": 1.919, "O68": 1.975, "O72": 1.996, "O242": 2.136}, "iao_charge": 1.04, "Ga 2p shift, eV": {"HSE06": 0.22, "r²SCAN": 0.18, "PBEsol": 0.13}, "parts_of_PBEsol's_shift_eV": {"initial_state": 0.16, "final_state": -0.03}, "change_eV": {"HSE06": 0.07, "r²SCAN": 0.03, "PBEsol": 0.0}, "parts_of_PBEsol's_change_eV": {"initial_state": 0.0, "final_state": 0.0}}, {"atom": "In24", "which": "3.6 Å from the defect's centre", "place": "6.6 Å into the amorphous In₃GaZn₂O₈ from interface 2", "bonds_angstrom": {"O195": 1.988, "O263": 2.061, "O91": 2.217, "O132": 2.253, "O231": 2.357, "O110": 2.464}, "iao_charge": 1.19, "In 3d shift, eV": {"HSE06": 0.28, "r²SCAN": 0.27, "PBEsol": 0.23}, "parts_of_PBEsol's_shift_eV": {"initial_state": 0.24, "final_state": -0.01}, "change_eV": {"HSE06": 0.16, "r²SCAN": 0.16, "PBEsol": 0.13}, "parts_of_PBEsol's_change_eV": {"initial_state": 0.14, "final_state": -0.01}}, {"atom": "O242", "which": "5.0 Å from the defect's centre", "place": "6.8 Å into the amorphous In₃GaZn₂O₈ from interface 1", "bonds_angstrom": {"Zn57": 1.962, "In37": 2.096, "Ga1": 2.136, "In30": 2.157}, "iao_charge": -0.9, "O 1s shift, eV": {"HSE06": 0.11, "r²SCAN": 0.1, "PBEsol": 0.09}, "parts_of_PBEsol's_shift_eV": {"initial_state": 0.15, "final_state": -0.06}, "change_eV": {"HSE06": 1.2, "r²SCAN": 1.15, "PBEsol": 1.06}, "parts_of_PBEsol's_change_eV": {"initial_state": 1.26, "final_state": -0.2}}, {"atom": "O81", "which": "1.7 Å from the defect's centre", "place": "5.9 Å into the amorphous In₃GaZn₂O₈ from interface 1", "bonds_angstrom": {"Zn41": 1.877, "Ga1": 1.919, "In10": 2.049}, "bond_angles_degrees": [92, 117, 121], "iao_charge": -0.97, "O 1s shift, eV": {"HSE06": 0.26, "r²SCAN": 0.24, "PBEsol": 0.18}, "parts_of_PBEsol's_shift_eV": {"initial_state": 0.11, "final_state": 0.07}, "change_eV": {"HSE06": -0.25, "r²SCAN": -0.27, "PBEsol": -0.28}, "parts_of_PBEsol's_change_eV": {"initial_state": -0.23, "final_state": -0.05}}], "near_atoms_angstrom": {"O81": [0.25, 1.39, 0.87], "Zn54": [-1.47, -1.45, -0.85], "Zn41": [0.16, 0.34, 2.42], "O265": [-1.56, 0.07, -1.9], "Zn52": [-0.3, 1.52, -2.19], "O72": [-2.54, 1.43, 0.68], "Ga1": [-1.05, 2.76, 0.54], "O132": [2.97, -0.1, 0.81], "O91": [1.5, 0.95, -2.6], "O90": [-1.47, -0.58, 2.81], "In10": [2.15, 2.01, 1.33], "O68": [-0.12, 3.1, -1.16], "O103": [1.28, -1.22, 2.93], "In24": [3.27, 0.65, -1.29], "Zn42": [0.74, -0.63, -3.54], "O237": [-3.4, -1.38, -0.29], "Ga2": [-2.79, 0.6, 2.34], "O242": [-1.88, 4.64, -0.04]}, "PBEsol's initial-state changes of the near atoms' lines, with no hole, eV": {"O81 1s": -0.23, "Zn54 2p": 1.15, "Zn41 2p": 0.46, "O265 1s": 0.71, "Zn52 2p": 0.24, "O72 1s": -0.2, "Ga1 2p": 0.0, "O132 1s": 0.28, "O91 1s": 0.03, "O90 1s": 0.53, "In10 3d": 0.39, "O68 1s": 0.38, "O103 1s": 0.54, "In24 3d": 0.14, "Zn42 2p": 0.28, "O237 1s": 0.47, "Ga2 2p": 0.32}}, {"charge": "0", "net_spin_moment_mu_B": 0, "Fermi levels at which our DFT code's HSE06 has it lowest of the charges that stayed at the defect, in eV over the valence edge of amorphous In₃GaZn₂O₈ where that layer comes nearest, in a gap of 2.26 eV": "none", "place": "6.8 Å into the amorphous In₃GaZn₂O₈ from interface 1", "new_bonds_angstrom": {"Ga1–O218": 1.83, "In6–O132": 2.39, "Ga11–O264": 2.05, "Ga15–O203": 2.24, "In23–O238": 2.34, "In30–O127": 2.46, "In39–O117": 2.17, "Zn41–Zn54": 2.48, "Zn44–O104": 2.08, "Zn53–O74": 2.2, "O105–Al153": 1.94}, "broken_bonds_angstrom": {"In25–O117": 3.38, "In30–O218": 4.07, "In40–O105": 3.11, "Zn41–O132": 3.12, "Zn44–O264": 3.04, "Zn53–O81": 3.31}, "atoms_with_a_hole": [{"atom": "Zn54", "which": "2.0 Å from the defect's centre", "place": "7.3 Å into the amorphous In₃GaZn₂O₈ from interface 2", "bonds_angstrom": {"O265": 1.99, "O127": 1.997, "O237": 2.122, "Zn41": 2.482}, "iao_charge": 1.15, "Zn 2p shift, eV": {"HSE06": -0.35, "r²SCAN": -0.25, "PBEsol": -0.15}, "parts_of_PBEsol's_shift_eV": {"initial_state": 0.57, "final_state": -0.72}, "change_eV": {"HSE06": -0.68, "r²SCAN": -0.58, "PBEsol": -0.45}, "parts_of_PBEsol's_change_eV": {"initial_state": 0.34, "final_state": -0.79}}, {"atom": "Ga1", "which": "2.6 Å from the defect's centre", "place": "6.1 Å into the amorphous In₃GaZn₂O₈ from interface 1", "bonds_angstrom": {"O218": 1.828, "O81": 1.841, "O68": 1.85, "O72": 1.871}, "iao_charge": 1.03, "Ga 2p shift, eV": {"HSE06": -0.43, "r²SCAN": -0.39, "PBEsol": -0.35}, "parts_of_PBEsol's_shift_eV": {"initial_state": -0.33, "final_state": -0.02}, "change_eV": {"HSE06": -0.58, "r²SCAN": -0.54, "PBEsol": -0.48}, "parts_of_PBEsol's_change_eV": {"initial_state": -0.49, "final_state": 0.01}}, {"atom": "In24", "which": "3.3 Å from the defect's centre", "place": "6.7 Å into the amorphous In₃GaZn₂O₈ from interface 2", "bonds_angstrom": {"O195": 1.978, "O263": 2.045, "O132": 2.189, "O91": 2.196}, "iao_charge": 1.17, "In 3d shift, eV": {"HSE06": 0.12, "r²SCAN": 0.11, "PBEsol": 0.11}, "parts_of_PBEsol's_shift_eV": {"initial_state": 0.14, "final_state": -0.03}, "change_eV": {"HSE06": 0.0, "r²SCAN": 0.0, "PBEsol": 0.0}, "parts_of_PBEsol's_change_eV": {"initial_state": 0.03, "final_state": -0.03}}, {"atom": "O242", "which": "5.7 Å from the defect's centre", "place": "6.8 Å into the amorphous In₃GaZn₂O₈ from interface 1", "bonds_angstrom": {"Zn57": 1.953, "In30": 2.07, "In37": 2.073}, "bond_angles_degrees": [91, 96, 155], "iao_charge": -0.99, "O 1s shift, eV": {"HSE06": -1.31, "r²SCAN": -1.25, "PBEsol": -1.16}, "parts_of_PBEsol's_shift_eV": {"initial_state": -1.14, "final_state": -0.02}, "change_eV": {"HSE06": -0.22, "r²SCAN": -0.21, "PBEsol": -0.19}, "parts_of_PBEsol's_change_eV": {"initial_state": -0.03, "final_state": -0.16}}, {"atom": "O81", "which": "1.5 Å from the defect's centre", "place": "5.9 Å into the amorphous In₃GaZn₂O₈ from interface 1", "bonds_angstrom": {"Ga1": 1.841, "Zn41": 1.961, "In10": 2.048}, "bond_angles_degrees": [115, 118, 119], "iao_charge": -0.97, "O 1s shift, eV": {"HSE06": -0.04, "r²SCAN": -0.02, "PBEsol": 0.0}, "parts_of_PBEsol's_shift_eV": {"initial_state": -0.07, "final_state": 0.07}, "change_eV": {"HSE06": -0.55, "r²SCAN": -0.53, "PBEsol": -0.47}, "parts_of_PBEsol's_change_eV": {"initial_state": -0.41, "final_state": -0.06}}], "near_atoms_angstrom": {"O81": [0.33, 1.14, 0.87], "Zn41": [-0.02, -0.71, 1.39], "Zn54": [-1.36, -1.42, -0.57], "O265": [-1.68, 0.06, -1.87], "Ga1": [-1.1, 2.29, 0.67], "Zn52": [-0.4, 1.54, -2.11], "O72": [-2.61, 1.2, 0.83], "O91": [1.36, 0.92, -2.54], "O132": [3.0, -0.14, 0.88], "In10": [2.12, 1.92, 1.5], "O90": [-1.35, -0.56, 2.96], "O68": [-0.95, 3.01, -1.02], "In24": [3.05, 0.57, -1.19], "O103": [1.31, -1.3, 2.85], "Zn42": [0.68, -0.67, -3.48], "Ga2": [-2.75, 0.48, 2.52], "O237": [-3.47, -1.44, -0.32], "O242": [-1.99, 5.34, 0.0]}, "PBEsol's initial-state changes of the near atoms' lines, with no hole, eV": {"O81 1s": -0.41, "Zn41 2p": 0.39, "Zn54 2p": 0.34, "O265 1s": 0.0, "Ga1 2p": -0.49, "Zn52 2p": -0.02, "O72 1s": -0.52, "O91 1s": -0.09, "O132 1s": -0.09, "In10 3d": 0.06, "O90 1s": -0.12, "O68 1s": 0.14, "In24 3d": 0.03, "O103 1s": 0.02, "Zn42 2p": -0.08, "Ga2 2p": -0.15, "O237 1s": -0.1}}], "agreement_of_the_functionals_on_the_changes": {"margin": 0.1, "all methods": {"on_each_atom's_sign": {"agree": 7, "disagree": 0, "too_close_to_tell": 2}, "on_each_pair's_order": {"agree": 30, "disagree": 0, "too_close_to_tell": 6}}, "r²SCAN against HSE06": {"on_each_atom's_sign": {"agree": 7, "disagree": 0, "too_close_to_tell": 2}, "on_each_pair's_order": {"agree": 30, "disagree": 0, "too_close_to_tell": 6}, "mean_difference": 0.00667, "mean_absolute_difference_as_percent_of_the_mean_size": 7.5, "mean_absolute_difference_in_changes_between_atoms_as_percent_of_their_mean_size": 8.3}, "PBEsol against HSE06": {"on_each_atom's_sign": {"agree": 7, "disagree": 0, "too_close_to_tell": 2}, "on_each_pair's_order": {"agree": 30, "disagree": 0, "too_close_to_tell": 6}, "mean_difference": 0.0189, "mean_absolute_difference_as_percent_of_the_mean_size": 19.1, "mean_absolute_difference_in_changes_between_atoms_as_percent_of_their_mean_size": 20.2}}, "median minutes for one hole on 32 CPUs, with each functional starting from the last one's orbitals": {"PBEsol": 6.0, "r²SCAN": 5.7, "HSE06": 48.6}, "run_times": ["single points of the ground state in VASP, in PBEsol, then r²SCAN, then HSE06, 3 runs (269 to 270 atoms): 3,831 to 5,388 s each on 32 vCPUs (AMD EPYC, Intel Xeon).", "single points with a core hole in VASP, in PBEsol, then r²SCAN, then HSE06, 28 runs (269 to 270 atoms): 2,311 to 4,992 s each on 32 vCPUs (AMD EPYC, Intel Xeon).", "single points with a core hole and no empty bands in VASP, from PBEsol's ground state, in PBEsol, then r²SCAN (269 atoms): 855 s on 32 vCPUs (AMD EPYC)."]}